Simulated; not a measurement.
{"formula": "RbSb2Po4", "space_group": "P-1", "property": "point defect", "of": {"defect": "Po vacancy", "site": ["Po", "2i", 0.3815, 0.6213, 0.0971]}, "method": {"name": "DD-RSH-CAM supercell at one k-point, with the atoms held where r²SCAN+rVV10 left them after a search in PBEsol, and corrected for its size", "program": "VASP 6.6.1, with our DFT code for the band gap and the permittivities, and pydefect 0.10.1 for the correction", "known_error": "This sort of defect wasn't checked systematically, but donors' levels deeper than 0.1 eV were 0.4 eV from measured ones on average, and anion vacancies' 0.2 eV."}, "notes": ["Charges from +2 to −2 were calculated, in a supercell of 56 atoms whose images lie 13.3 Å apart. There, at one mean-value k-point, away from Γ, VASP relaxed 16 defect structures with PBEsol, and then, with r²SCAN+rVV10, the best at each charge that the defect held. A relaxation stops, often at its first step in the second functional, once it is predicted to gain under 4 meV more in the first or 8 meV in the second, and that gain is counted. One that runs out of steps may have up to 50 meV left. The size correction (after Kumagai and Oba) uses a static permittivity of 23 to 80 by axis. Of three sites it is on the one that is lowest at a charge of 0, by 0.33 and 0.51 eV in PBEsol. Its other charges were started only there, and on another site its levels may differ. Of the four sites that Po has, only three were calculated.", "The remaining notes are on the crystal's structure and ground state.", "Nearly all the compounds of Po from which the hull is built are copies of like elements' compounds, so a missing competing phase is likelier than usual.", "The ground state's band edges weren't searched for again with spin–orbit coupling, so its gap with that may be too wide. The ground state's two gaps alone don't show whether spin–orbit coupling has inverted the bands.", "Without spin–orbit coupling, the gap in r²SCAN+rVV10 of a compound of Pb, Bi or Po can be far wider than the real one, as it is in PbTe and Bi₂Te₃."], "caution": "Some of these results are doubtful; see the notes after them.", "structure": {"cell": {"a": 7.032, "b": 7.656, "c": 10.478, "alpha": 79.26, "beta": 83.03, "gamma": 74.39}, "sites": [["Rb", "2i", 0.1681, 0.1928, 0.0564], ["Sb", "2i", 0.1523, 0.2013, 0.5275], ["Sb", "2i", 0.4591, 0.6063, 0.6516], ["Po", "2i", 0.0883, 0.4925, 0.7103], ["Po", "2i", 0.2341, 0.8636, 0.3738], ["Po", "2i", 0.3374, 0.9441, 0.7648], ["Po", "2i", 0.3815, 0.6213, 0.0971]], "relaxed_in": "r²SCAN+rVV10", "starting_structure": "a guess, made by putting other elements into another crystal's structure, with its cell estimated from like compounds, by learned potentials and a fit to DFT's volumes"}, "values": {"host_band_gap_eV": 0.43, "stable_charges": [0], "further_charges_may_be_stable": true, "transition_levels": []}, "ground_state": {"method": "r²SCAN+rVV10", "program": "our DFT code", "energy_above_hull_meV_per_atom": 18, "magnetic_order": "none"}, "notes_on_the_results": {"notes": ["From another starting structure this defect rearranged the whole cell, so a lower form exists, its energies are upper limits, and its levels may be wrong.", "VASP then ran DD-RSH-CAM on two of the defect's structures and on the perfect cell, with the atoms held. Those are the states that were stable in r²SCAN or might become so, and the hybrid hasn't tested any other charge. The valence-band top is the perfect cell's highest level, moved by r²SCAN's step from its k-point to the true top, and the gap of 0.4 eV is DD-RSH-CAM's by our DFT code. These values leave out spin–orbit coupling, which narrows the ground state's gap by 0.06 eV. DD-RSH-CAM's share of exact exchange falls from 100% at short range to 4% at long range, which is the inverse of the crystal's electronic permittivity, and is half way between at 0.4 Å.", "The defect is neutral at every Fermi level, with no level found in the gap. No positive state was found to be stable in the gap. No negative state was found to be stable in the gap (though the crossing (0/−2) lies only 0.13 eV inside the conduction band).", "Counting from the valence-band top, the study from r²SCAN+rVV10's energies, in HSE06's gap of 0.5 eV, has no level in the gap.", "At a charge of 0, its nearest Sb (at first 3.03 Å away) moves about 0.65 Å outwards, and its 2 nearest Po (at first 3.05 to 3.63 Å away) move by up to 0.4 Å inwards.", "The study in r²SCAN has these doubts, which the hybrid hasn't tested. Two or more of the vacancy's holes can bond the anions around it in many ways, and the search began from few of those. In our tests on cations' vacancies a wider one lowered some states by over 1 eV, and changed the stable charges of 25 of 38, mostly by adding a positive one low in the gap. So at the charges that hold that many holes the energy may be too high, and a stable charge or a level may be missing or wrong.", "The remark that a lower form exists rests on a run at a charge of −4, beyond the charges that were calculated here. So a further charge may be stable, but that doesn't show a lower form at any of these."]}, "run_times": {"this_property": ["Our DFT code, r²SCAN DFPT permittivity and Born charges with their ground state (14 atoms, 90 k-points, 960-point k-mesh for the field's response in a reduced basis): 50 min on 32 vCPUs (Intel Xeon).", "Our DFT code, RPA@r²SCAN dielectric matrix at one q-point with its ground state (14 atoms, 2 k-points, 2,220 empty bands, 100 eV screening cutoff): 2.0 min on 16 vCPUs (Intel Xeon).", "Our DFT code, DD-RSH-CAM single point (14 atoms, 24 k-points): 3.7 min on 32 vCPUs (Intel Xeon).", "Our DFT code, DD-RSH-CAM's screened stand-in single point with band energies (14 atoms, 24 k-points, bands at 9 k-points): 9.9 min on 32 vCPUs (Intel Xeon).", "Our DFT code, r²SCAN single point (14 atoms, 18 k-points): 34 s on 4 vCPUs (Intel Xeon).", "Our DFT code, r²SCAN single point (14 atoms, 90 k-points): 42 s on 16 vCPUs (Intel Xeon).", "Our DFT code, r²SCAN single point with band energies, 5 runs (14 atoms): from 12 s (40 k-points, bands at 4 k-points) to 89 s (48 k-points, bands at 146 k-points) on 16 vCPUs, summing to 3.1 min.", "Our DFT code, HSE06 single point with band energies (14 atoms, 24 k-points, bands at 9 k-points): 3.3 min on 32 vCPUs (AMD EPYC).", "Our DFT code, r²SCAN DFPT Γ-point phonons, permittivity and Born charges with their ground state (14 atoms, 90 k-points): 1.8 h on 32 vCPUs (Intel Xeon).", "Our DFT code, r²SCAN DFPT Γ-point phonons with their ground state (14 atoms, 315 k-points): 9.4 h on 16 vCPUs (Intel Xeon).", "pydefect, finite-size charge corrections, 14 runs: 2 to 4 s each on 4 vCPUs, summing to 42 s.", "Its runs, timed or not, include those on the perfect crystal, and the semilocal search for the defect's structures."]}}